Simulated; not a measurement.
{"material": "amorphous Hf₇₈Zr₂₂ oxide", "nominal_atomic_percent": {"Hf": 26.0, "O": 66.67, "Zr": 7.33}, "how_its_cells_were_made": "The learned potential PET-MAD-S 1.6 cooled 6 melts of about 100 atoms (starting temperature 4100 to 4400 K) at 91 to 290 K/ps, with its pressure corrected to DFT's, to 45% of their starting temperature, and then to 300 K in a few ps. VASP, in r²SCAN+rVV10 without spin, then relaxed each glass's atoms and volume at 0 K. Springs kept the hot anions from pairing. So fast a quench leaves more disorder than a real glass has, and the composition may really crystallise or unmix.", "cell": "Number 4 of 6. One cell's values scatter about the glass's.", "atoms_in_the_cell": {"Hf": 26, "O": 66, "Zr": 7}, "structure": {"method": "A learned potential's quench, last relaxed in r²SCAN+rVV10 by our DFT code.", "cubic_cell_side_angstrom": 10.563, "positions_angstrom": {"Hf": [[3.9, 7.61, 6.28], [1.56, 0.04, 6.56], [0.7, 7.77, 5.14], [1.28, 3.86, 10.55], [9.29, 3.34, 5.75], [1.48, 9.96, 2.12], [4.02, 1.8, 5.99], [0.22, 5.48, 2.71], [6.19, 9.27, 4.86], [5.67, 4.39, 4.91], [6.88, 1.36, 10.43], [2.44, 2.29, 2.8], [4.74, 3.85, 0.38], [9.72, 1.54, 1.69], [5.47, 9.84, 8.55], [5.64, 6.86, 9.56], [5.29, 6.63, 2.48], [2.62, 4.99, 4.82], [5.87, 1.57, 3.2], [0.36, 5.96, 7.98], [8.58, 8.6, 7.27], [9.76, 1.4, 8.45], [6.88, 3.99, 8.02], [4.52, 9.97, 1.1], [7.93, 4.04, 2.52], [2.59, 7.29, 0.35]], "O": [[9.25, 2.07, 4.12], [6.84, 8.34, 8.61], [3.32, 0.72, 7.56], [1.09, 8.15, 1.34], [9.61, 7.44, 8.73], [4.55, 0.6, 9.9], [10.37, 1.4, 6.38], [7.66, 2.08, 1.87], [1.41, 3.89, 3.68], [7.18, 7.69, 6.03], [8.46, 2.78, 7.6], [1.04, 0.03, 8.59], [4.81, 7.78, 4.45], [8.89, 1.61, 10.3], [5.2, 1.89, 1.32], [1.96, 5.18, 9.01], [10.1, 5.04, 9.65], [3.08, 3.71, 1.49], [5.05, 9.23, 6.67], [5.47, 0.7, 5.06], [3.32, 3.11, 9.48], [4.55, 8.56, 9.99], [8.02, 10.02, 5.57], [7.21, 7.97, 3.44], [0.72, 9.43, 3.96], [0.71, 1.15, 2.99], [5.4, 3.26, 6.78], [4.29, 2.78, 4.05], [9.12, 8.24, 0.51], [6.23, 4.57, 1.58], [9.73, 6.97, 6.31], [0.74, 2.5, 9.08], [2.35, 8.84, 6.0], [5.14, 4.87, 9.02], [6.77, 5.58, 3.7], [3.92, 8.14, 1.9], [9.21, 9.99, 8.64], [10.19, 3.54, 1.62], [2.54, 9.93, 0.26], [4.38, 5.56, 6.03], [9.86, 7.18, 3.7], [1.51, 7.7, 9.25], [1.65, 1.92, 0.81], [6.49, 3.14, 9.81], [1.39, 5.66, 1.06], [1.97, 6.32, 6.42], [7.4, 5.74, 8.98], [7.51, 4.76, 6.1], [6.81, 0.67, 8.51], [6.91, 3.03, 4.1], [6.67, 7.18, 0.85], [8.92, 5.67, 1.69], [5.96, 10.09, 2.85], [1.68, 6.48, 3.85], [4.12, 6.9, 8.14], [4.23, 5.28, 3.56], [10.4, 9.38, 6.28], [8.84, 10.38, 2.73], [0.01, 10.47, 0.78], [4.29, 5.99, 0.56], [6.58, 9.97, 0.45], [9.26, 4.69, 4.1], [2.37, 1.14, 5.11], [10.55, 4.46, 6.7], [2.83, 3.54, 6.33], [3.3, 0.4, 2.52]], "Zr": [[2.52, 1.13, 9.62], [0.11, 9.04, 9.88], [8.71, 6.36, 10.37], [8.25, 6.54, 4.76], [9.68, 0.18, 4.61], [7.74, 8.95, 1.77], [3.52, 4.73, 7.86]]}}, "density": {"method": "The volume that VASP's r²SCAN+rVV10 gave after the learned potential's quench.", "known_error": "It was 4% from the measured density (root mean square) in 45 oxide glasses and dense films.", "g_per_cm3": 8.92}, "thermal_conductivity": {"method": "Calculated by the harmonic theory of Allen and Feldman, in r²SCAN+rVV10 without spin, by our plane-wave PAW DFT code. That relaxed the cell's atoms again at its volume, to 0.003 eV/Å, and found its force constants by perturbation theory, at 500 eV and Γ. They were interpolated to 4×4×4 wavevectors, with the long-ranged forces of the Born charges. A mode's diffusivity sums its couplings to the others by the heat flux, and we gave that sum's delta function a Gaussian's standard deviation of 1.2 meV, which is four spacings of the lower half of the modes. The modes have Bose–Einstein statistics, and the structure is frozen at every temperature. Anharmonicity, the long free paths of sound waves, any electrons' heat and a film's interfaces are left out.", "known_error": "It usually reads low, and it failed its check on films. For about 55 bulk oxide glasses at room temperature, it gave a median 0.8 of the measured value, and 0.65 to 1.1 for eight in ten. About a quarter of those were measured as diffusivities, which we multiplied by our own heat capacities. For 19 oxide and nitride films the median was 0.8 too, but that range was 0.5 to 1.6, and it predicted the changes between one laboratory's films no better than assuming none. In–Zn and In–Ga–Zn oxides read 0.45 to 0.75, and no oxide of Hf or Zr could be checked. Other temperatures are nearly unchecked, and the cold values can be much lower still, as Si₃N₄'s was at 100 K.", "at_300_k_w_per_m_k": 0.911, "along_x_y_and_z_at_300_k_w_per_m_k": [0.875, 0.961, 0.898], "by_temperature_w_per_m_k": {"100 K": 0.422, "150 K": 0.601, "200 K": 0.739, "250 K": 0.839, "300 K": 0.911, "400 K": 1.0, "500 K": 1.05, "600 K": 1.08}}, "dielectric_response": {"method": "Perturbation theory in r²SCAN+rVV10 by our DFT code, on a shifted 2×2×2 mesh, with the ions' part from the harmonic modes at Γ. One soft mode can dominate that part in a cell.", "known_error": "These weren't themselves checked against measurements. In 356 oxide cells both constants were a median 2% above those of a method in VASP, whose static constant erred by about 25% against measured oxides. That one was 1.6 to 1.8 times too high for five of nine films with much La or Zr, and only 0.4 to 0.6 of the four highest measured constants, those of Nb₂O₅, SrTa₂O₆, LaLuO₃ and a bismuth borate.", "electronic_dielectric_constant": 4.61, "static_dielectric_constant": 27.5, "mean_born_charges_e": {"Hf": 5.07, "O": -2.54, "Zr": 5.11}}, "notes_on_the_results": {"remarks": ["1 of the 6 melts showed Bragg peaks at first, and ended amorphous only when cooled again, faster."]}, "run_times": ["r²SCAN+rVV10 relaxation, perturbation theory with a field and Allen–Feldman sums in our DFT code (99 atoms): 780 s on 16 vCPUs (AMD EPYC)."]}